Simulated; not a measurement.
{"formula": "Ba4CaSn3O12", "space_group": "Im-3m", "property": "magnetic ground state among collinear orders", "method": {"name": "r²SCAN", "program": "dft", "known_error": "On oxides and halides that come out as metals without a U in our tests, it told rightly whether a magnet has a net moment or is an antiferromagnet in 25 of 44, and gave moments to 32 of 38 that have no magnetic order. Its competing phases and elements may have used any of our builds. Put on one zero, their energies agreed within 0.13 meV per atom in nine of ten, but about one magnetic run in fifty ended in another state."}, "notes": ["The moments are spins alone, and a site's is that within a sphere whose radius is about 0.4 of its atom's shortest bond.", "A label such as O1 counts that element's sites, in the structure's order.", "The values with spin–orbit coupling rest on a further run, with no atom moved and the spins started along c. All the others leave it out.", "r²SCAN can give a metal moments that are too large, or that the real one lacks, and can choose the wrong order."], "caution": "Some of these results are doubtful; see the notes after them.", "values": {"magnetic_order": "ferromagnetic", "kind_of_order_is_decided_in_this_method": true, "net_moment_μB_per_formula_unit": 2.0, "magnetisation_T": 0.078, "site_moments_μB": {"O1": 0.15, "O2": 0.18}, "spin_polarisation_at_fermi_level_percent": -99, "whole_band_gap_of_the_insulating_spin_eV": 3.98, "with_spin_orbit": {"sizes_of_spin_moments_μB": {"O": 0.16}, "net_spin_moment_μB_per_formula_unit": 2.0}, "without_it_on_the_same_k_points": {"sizes_of_spin_moments_μB": {"O": 0.16}, "net_spin_moment_μB_per_formula_unit": 2.0}, "list_of_orders": [{"order": "parallel spins", "energy_meV_per_magnetic_atom": 0}, {"order": "spins opposed in all of the O2–O2 pairs at 5.06 Å (0.2 μB on only half of the O)", "energy_meV_per_magnetic_atom": 3.9}, {"order": "spins opposed in all of the O1–O1 pairs at 5.17 Å (0.2 μB on only half of the O)", "energy_meV_per_magnetic_atom": 4.3}]}, "structure": {"cell": {"a": 8.435}, "sites": [["Ba", "8c", 0.25, 0.25, 0.25], ["Ca", "2a", 0, 0, 0], ["Sn", "6b", 0, 0.5, 0.5], ["O", "12d", 0.25, 0, 0.5], ["O", "12e", 0.2654, 0, 0]], "relaxed_in": "r²SCAN", "starting_structure": "a calculated one from the Alexandria database"}, "ground_state": {"method": "r²SCAN", "program": "dft", "energy_above_hull_meV_per_atom": 83}, "notes_on_the_results": {"notes": ["By their coarse meshes of k-points, the list's energies can be several meV off.", "The polarisation is averaged over about 0.1 eV, and is negative since it favours the minority spin.", "This is the lowest state found from 34 collinear starts. The list's distances and energies, per O, are from rougher runs with fewer k-points, on the structure relaxed from parallel spins. With the full k-points, and relaxed only where that promised a gain, the best other state lies 4.5 meV per O higher. The list leaves out the state without moments, which lies at +9.5.", "The ground state's Fermi level lies about 0.3 eV below a gap of about 3.5 eV, with 2 holes between them for every 20 atoms. It is a half-metal, with its gap in the majority spin. The crystal's carriers and moments are those of holes in its anions' p bands. A functional without exact exchange spreads such holes too far, and so can a hybrid on the same symmetric structure. A real crystal would probably trap them, on single anions or in bonds between two, and not be a magnetic metal."]}}